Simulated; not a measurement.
{"formula": "Sc2MgAg", "space_group": "P4/mmm", "property": "Bader charges", "method": {"name": "r²SCAN, with Bader's analysis of the density", "program": "our DFT code", "known_error": "In our tests on over 100 crystals, our DFT code's and VASP's mean charges of an element differed by 0.01 e in the median, and by about 0.3 e at most, in perchlorates, where our DFT code's match a calculation with all the electrons."}, "notes": ["A Bader charge is not an oxidation state: in a salt it's usually smaller, and in an alloy it also counts how the atoms share the space.", "Our own script averages the atoms' charges, and gives any maximum of the density on a bond between two like atoms of a non-metal or metalloid to those atoms.", "Electrons between the atoms, as in an electride, count as an atom's unless the density has a maximum there."], "values": {"mean_charges_e": {"Sc": 1.27, "Mg": -0.43, "Ag": -2.12}, "mean_basin_volumes_Å3": {"Sc": 14.8, "Mg": 23.1, "Ag": 33.1}}, "structure": {"cell": {"a": 3.513, "c": 6.948}, "sites": [["Sc", "2g", 0, 0, 0.2651], ["Mg", "1c", 0.5, 0.5, 0], ["Ag", "1d", 0.5, 0.5, 0.5]], "relaxed_in": "r²SCAN", "starting_structure": "a calculated one from the Alexandria database"}, "ground_state": {"method": "r²SCAN", "program": "our DFT code", "energy_above_hull_meV_per_atom": 11, "magnetic_order": "none"}, "run_times": {"this_property": ["Our DFT code, r²SCAN single point with Bader charges (4 atoms, 2,400 k-points): 18 s on 4 vCPUs (AMD EPYC)."]}}